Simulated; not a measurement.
{"formula": "FeP5O15", "space_group": "P2_1/m", "property": "electric field gradients and quadrupole couplings", "method": {"name": "r²SCAN+U+rVV10 (U = 2.5 eV on Fe)", "program": "dft", "known_error": "In our tests on 74 crystals, none a known magnet or with a U, 83 quadrupole couplings lay typically 10% from the measured ones, but small ones can be far off, and in four salts with nearly degenerate d orbitals Fe's Mössbauer splittings were mostly 1.6 to 3 times too large."}, "notes": ["The gradients are for atoms at rest. Vzz is the tensor's principal value of largest size. A coupling is the size of eQVzz/h, for the isotope's tabulated quadrupole moment Q (Stone, IAEA, INDC(NDS)-0833, 2021). A site's number counts its element's sites in the structure's order.", "The gradients are those of the magnetic state, whose order, uneven filling of the orbitals or slight distortion can give a site a gradient or an asymmetry that the structure's symmetry forbids. Where it makes a site's atoms differ, the largest is given. An NQR line leaves out the hyperfine field of that order, which would split it.", "The remaining notes are on the crystal's structure and ground state.", "In our tests on oxides, the gap in r²SCAN with a U missed measured ones by 0.5 eV on average, and was about as often too wide as too narrow.", "r²SCAN+U+rVV10 can choose the wrong magnetic order, or give one to a crystal that really has none."], "caution": "Some of these results are doubtful; see the notes after them.", "structure": {"cell": {"a": 5.062, "b": 13.595, "c": 8.843, "beta": 105.73}, "sites": [["Fe", "2a", 0, 0, 0], ["P", "2e", 0.453, 0.25, 0.5104], ["P", "4f", 0.418, 0.0741, 0.3241], ["P", "4f", 0.4747, 0.6408, 0.97], ["O", "2e", 0.4149, 0.25, 0.6729], ["O", "2e", 0.4184, 0.25, -0.0033], ["O", "2e", 0.7574, 0.25, 0.5315], ["O", "4f", 0.1808, 0.018, 0.2273], ["O", "4f", 0.2018, 0.6284, 1.0006], ["O", "4f", 0.2972, 0.075, 0.9454], ["O", "4f", 0.2982, 0.1613, 0.407], ["O", "4f", 0.3488, 0.5213, 0.5602], ["O", "4f", 0.429, 0.6332, 0.7833]], "relaxed_in": "r²SCAN+U+rVV10 (U = 2.5 eV on Fe)", "starting_structure": "a calculated one from the Alexandria database"}, "values": {"sites": {"Fe": {"Vzz_1e21_V_per_m2": -1.7, "asymmetry": 0.17}, "P1": {"Vzz_1e21_V_per_m2": -4.79, "asymmetry": 0.86}, "P2": {"Vzz_1e21_V_per_m2": -7.56, "asymmetry": 0.65}, "P3": {"Vzz_1e21_V_per_m2": -6.97, "asymmetry": 0.65}, "O1": {"Vzz_1e21_V_per_m2": -13.0, "asymmetry": 0.83, "Vzz_axis": "along b", "isotope": "17O", "quadrupole_coupling_size_MHz": 8.08, "highest_NQR_line_MHz": 2.19}, "O2": {"Vzz_1e21_V_per_m2": 14.3, "asymmetry": 0.3, "Vzz_axis": "along b", "isotope": "17O", "quadrupole_coupling_size_MHz": 8.86, "highest_NQR_line_MHz": 2.61}, "O3": {"Vzz_1e21_V_per_m2": -12.1, "asymmetry": 0.81, "Vzz_axis": "along b", "isotope": "17O", "quadrupole_coupling_size_MHz": 7.49, "highest_NQR_line_MHz": 2.04}, "O4": {"Vzz_1e21_V_per_m2": 9.5, "asymmetry": 0.24, "Vzz_axis": "towards a neighbouring P", "isotope": "17O", "quadrupole_coupling_size_MHz": 5.88, "highest_NQR_line_MHz": 1.75}, "O5": {"Vzz_1e21_V_per_m2": 8.82, "asymmetry": 0.37, "Vzz_axis": "towards a neighbouring P", "isotope": "17O", "quadrupole_coupling_size_MHz": 5.46, "highest_NQR_line_MHz": 1.6}, "O6": {"Vzz_1e21_V_per_m2": 9.44, "asymmetry": 0.3, "Vzz_axis": "towards a neighbouring P", "isotope": "17O", "quadrupole_coupling_size_MHz": 5.84, "highest_NQR_line_MHz": 1.72}, "O7": {"Vzz_1e21_V_per_m2": 13.5, "asymmetry": 0.48, "Vzz_axis": "at 26° to its shortest bond (to P)", "isotope": "17O", "quadrupole_coupling_size_MHz": 8.35, "highest_NQR_line_MHz": 2.4}, "O8": {"Vzz_1e21_V_per_m2": -12.5, "asymmetry": 0.41, "Vzz_axis": "at 90° to its shortest bond (to P)", "isotope": "17O", "quadrupole_coupling_size_MHz": 7.77, "highest_NQR_line_MHz": 2.26}, "O9": {"Vzz_1e21_V_per_m2": 13.5, "asymmetry": 0.33, "Vzz_axis": "at 24° to its shortest bond (to P)", "isotope": "17O", "quadrupole_coupling_size_MHz": 8.33, "highest_NQR_line_MHz": 2.45}}}, "ground_state": {"method": "r²SCAN+U+rVV10", "program": "dft", "energy_above_hull_meV_per_atom": 126, "magnetic_order": "ferromagnetic"}, "notes_on_the_results": {"notes": ["By Löwdin's projections, O2's p orbital along the axis of Vzz holds 1.47 electrons, and the two across it 1.81 each on average; O7's p orbital along the axis of Vzz holds 1.47 electrons, and the two across it 1.80 each on average; O9's p orbital along the axis of Vzz holds 1.48 electrons, and the two across it 1.80 each on average. These counts move charge from anions to cations, so they compare only between sites with like neighbours, and to about 0.03 electron. In our tests such counts followed large changes of a gradient, but not always those of about 10%.", "Where the asymmetry is near 1, Vzz's sign and axis say little."]}, "run_times": {"this_property": ["r²SCAN+U+rVV10 single point with electric field gradients (42 atoms, 80 k-points, spin-polarised): 80 s on 16 vCPUs (AMD EPYC).", "r²SCAN+U+rVV10 single point (42 atoms, 80 k-points, spin-polarised): 95 s on 16 vCPUs (AMD EPYC).", "Together these used 47 vCPU-minutes."]}}